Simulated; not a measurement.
{"formula": "SrMg3TiN4", "space_group": "Cm", "property": "band gap", "method": {"name": "HSE06, without phonons or spin–orbit coupling, but for the values that name the coupling", "program": "dft", "known_error": "In our tests on 150 semiconductors to which it gave 1 to 4 eV, HSE06 missed the measured gap by 0.3 eV on average, and was up to about 1 eV too narrow in ionic ones."}, "notes": ["HSE06's band edges were sought on its k-mesh, at points where the ground state's bands lie at or near their edges, and where its own levels pointed to a narrower gap. So a place that symmetry doesn't fix is usually taken from those bands, and is only rough.", "Coordinates of k are in the reciprocal axes of the conventional cell."], "structure": {"cell": {"a": 11.71, "b": 3.438, "c": 8.337, "beta": 134.07}, "sites": [["Sr", "2a", 0, 0, 0], ["Mg", "2a", 0.1741, 0, 0.8271], ["Mg", "2a", 0.366, 0, 0.5538], ["Mg", "2a", 0.8147, 0, 0.1869], ["Ti", "2a", 0.6309, 0, 0.4469], ["N", "2a", 0.2095, 0, 0.6151], ["N", "2a", 0.4136, 0, 0.1782], ["N", "2a", 0.5907, 0, 0.8559], ["N", "2a", 0.7439, 0, 0.3594]], "relaxed_in": "r²SCAN", "starting_structure": "a calculated one, made by putting other elements into a structure from the Materials Project or the Crystallography Open Database and relaxing it with the learned potential PET-OMat"}, "values": {"band_gap_eV": 3.37, "gap_type": "indirect", "valence_top_at": "near k = (0, 0.17, 0)", "conduction_bottom_at": "Γ", "least_direct_gap_eV": 3.52, "least_direct_gap_at": "Γ", "band_gap_with_spin_orbit_eV": 3.36}, "ground_state": {"method": "r²SCAN", "program": "dft", "energy_above_hull_meV_per_atom": 35, "band_gap_eV": 2.71, "magnetic_order": "none"}, "notes_on_the_results": {"notes": ["The gap with spin–orbit coupling is HSE06's, less the 0.01 eV that the coupling takes from the gap in r²SCAN on this structure.", "The remaining notes are on the crystal's structure and ground state.", "The crystal lies 35 meV per atom above another structure of this formula, one built by analogy with a form of SrMg₃SiN₄, in space group I4_1/a."]}, "run_times": {"this_property": ["HSE06 single point with band energies (9 atoms, 81 k-points, bands at 9 k-points): 26 s on 16 vCPUs (AMD EPYC).", "r²SCAN+SOC single point with band energies (9 atoms, 81 k-points, with a search for the band edges over many further k-points): 17 s on 16 vCPUs (AMD EPYC).", "Together these used 11 vCPU-minutes.", "Of these, the runs added for a study of the band edges with spin–orbit coupling (methods run: r²SCAN+SOC) used 4.5 vCPU-minutes.", "A calculation may also rest on runs that weren't added for it."]}}